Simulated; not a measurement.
{"property": "core-level binding energies and their shifts (XPS)", "surface": "bare Rh(111)", "species": "SiH3(NiPr2) ((diisopropylamino)silane), after a reaction on the surface. It is split into C6H14NSi (bonded to the surface's Rh) and 3 × H (bonded to the surface's Rh). Within the adsorbate 3 Si–H bonds opened.", "structure_from": "r²SCAN+rVV10 in our DFT code relaxed it, after a search with a learned potential. That search was for the whole adsorbate and met this product on the way, so other products may lie lower, and the barrier to it wasn't calculated. In that functional it lies at -4.83 eV from the clean slab and the free adsorbate.", "series": ["Core levels of the products of the adsorption of the monoaminosilanes on bare Rh(111), changing the amino group", "Core levels of the products of the adsorption of SiH3(NiPr2) on the close-packed faces of bare metals, changing the metal"], "slab": "The slab was cut from the bulk crystal, with 4 atomic layers. The lowest 2 are held at the bulk's places. Here its cell has 64 Rh, Si, 17 H, 6 C and N in all, on 0.99 nm², which makes 1.01 of the added species per nm².", "definition": "A binding energy is the energy that takes one electron out of that atom's core shell, with the other electrons relaxed and the nuclei held, as in the main line of an X-ray photoelectron spectrum (XPS). It counts from the Fermi level. For a shift from a gas, the clean face's work function is added. A shift is this line less the other, so that a positive one is a higher binding energy. Its initial-state part is the change in the depth of the shell's Kohn–Sham level without a hole, and its final-state part is the rest, which is negative where the hole is better screened. Satellites, multiplets and vibrations are left out.", "method": "Plane-wave PAW DFT in VASP 6.6.1, in r²SCAN, RPBE and PBEsol, all on that one structure, with a cutoff of 450 eV, real-space projectors, Gaussian smearing of 0.15 eV, a Γ-centred 3×3 mesh, and the Coulomb kernel cut off across the vacuum. The PAW files are Rh, Si_GW, H, C and N_GW. Each energy is the difference of two self-consistent total energies, with and without the hole (ΔSCF). The hole is spherical and has no spin, and the rest of the core is frozen. The runs have no spin. The electron goes to the Fermi level. Our own classical correction, for a charge and its mirror image with the calculated dipole, takes out the repulsion of the hole's periodic images. Charges are Bader's, from critic2, and count the hole's own. They're only a rough guide to a shift, since a hole makes its atom's basin swell, and the border between two atoms of one element moves easily. So a species' gain of Bader electrons overstates what the hole draws from the slab, most of all where its atom is bonded to the surface. A bond here is a distance within about 0.4 Å of the sum of two covalent radii. For H that is 0.3 Å, so a line's fragment may be named without an H that bridges to the surface.", "scale": "The calculation gives only differences, so each functional is made to match one measured line of each element, which no shift depends on: Si 2p3/2 at 107.1 eV in SiH4 gas (our estimate from the 107.3 eV that Ozaki et al., 2016 give for Si 2p, which we take for the doublet's centre); N 1s at 405.52 eV in NH3 gas (as given by Jana and Herbert, 2023); C 1s at 290.84 eV in CH4 gas (as given by Wang and Chong, 2025); Rh 3d5/2 at 307.2 eV from the Fermi level in rhodium (as given by the X-Ray Data Booklet).", "known_errors": "Our lab check was on faces of metals, clean and with atoms or small molecules. r²SCAN missed 19 measured shifts of the substrate's own top atoms by 0.07 eV on average, or 20% of their mean size (RPBE by 0.06 eV and PBEsol by 0.06 eV), and by 0.1 at most, and had the right sign in 15 of the 15 of 0.2 eV or more. It missed 34 binding energies by 0.20 eV on average, or 0.05% (RPBE by 0.26 eV and PBEsol by 0.27 eV), and by 0.7 at most. In a change of those from one species or surface to another it missed by 0.29 eV, or 23% of the changes' mean size. That met our own marks. It had no case like this one, with such a species on this sort of substrate, so these values' errors may be larger. On the molecules by which we chose the PAW files, r²SCAN's shifts differed on average from those of all-electron PySCF, whose whole core relaxes, by 0.18 eV for Si (7%; 6 molecules; 0.11 eV in the final-state part alone), 0.04 eV for N (1%; 8 molecules; 0.02 eV in the final-state part alone) and 0.05 eV for C (1%; 10 molecules; 0.03 eV in the final-state part alone). No all-electron calculation has tested the frozen core of Rh. In tests on Al, Cu or Ru, a line moved by 0.02 eV on average and 0.07 at most with the holes twice as far apart, at the same coverage (6 holes, in PBEsol); by 0.01 eV on average and 0.02 at most with a finer k-mesh (6 holes, in PBEsol); by 0.04 eV on average and 0.14 at most with a cutoff of 600 eV and exact projectors (6 holes, in r²SCAN). At the top of a tall species the holes' distance moved one by 0.11 eV. No thicker slab of a metal was tested. No shift of a surface species from a free molecule was checked against measurements, and such a one also has the error of the face's vacuum level. The lines are for this coverage, and include the field of the species in the other cells. In three PBEsol tests outside metals, a quarter of the coverage moved a line by 0.14 to 0.37 eV, or 14 to 27% of the species' change to the vacuum level. A line also depends on its structure: bonds 0.02 Å shorter moved one molecule's Hf 4f by 0.22 eV.", "substrate": {"about": "Its own lines are of a hole in a supercell of 64 atoms of the bulk crystal, at the slab's calculated lattice. The scales' crystals have lattices of their own, so even a pure metal's line can differ a little from the one that sets its scale.", "binding_energy_eV": {"Rh 3d5/2": {"r²SCAN": 307.22, "RPBE": 307.22, "PBEsol": 307.22}}, "clean_face's_work_function_eV": {"r²SCAN": 5.14, "RPBE": 4.97, "PBEsol": 5.29}, "work_function_with_the_species_in_r²SCAN_eV": 4.15}, "lines": [{"line": "Si 2p3/2", "atom": "Si1", "which_is": "Si in C6H14NSi, bonded to N, and to 3 Rh of the surface", "atoms_like_it_with_itself": 1, "bond_lengths_ang": {"N": [1.68], "surface Rh": [2.26, 2.28, 2.29]}, "height_over_the_clean_face's_outermost_heavy_atom_ang": 1.7, "binding_energy_eV": {"r²SCAN": 99.3, "RPBE": 99.36, "PBEsol": 99.45}, "shifts": [{"from": "free SiH3(NiPr2)'s Si bonded to 3 H and N", "eV": {"r²SCAN": -1.98, "RPBE": -2.02, "PBEsol": -1.65}, "initial-state_part_in_r²SCAN_eV": 1.4, "final-state_part_in_r²SCAN_eV": -3.38}], "in_r²SCAN": {"bader_charge_without_and_with_the_hole_e": [1.86, 0.92], "species'_gain_of_bader_electrons_with_the_hole": 1.76, "correction_for_the_hole's_images_already_included_eV": 0.0}}, {"line": "N 1s", "atom": "N2", "which_is": "N in C6H14NSi, bonded to 2 C and Si", "atoms_like_it_with_itself": 1, "bond_lengths_ang": {"C": [1.47, 1.48], "Si": [1.68]}, "height_over_the_clean_face's_outermost_heavy_atom_ang": 3.4, "binding_energy_eV": {"r²SCAN": 397.83, "RPBE": 397.89, "PBEsol": 397.98}, "shifts": [{"from": "free SiH3(NiPr2)'s N bonded to 2 C and Si", "eV": {"r²SCAN": -0.66, "RPBE": -0.73, "PBEsol": -0.54}, "initial-state_part_in_r²SCAN_eV": 1.57, "final-state_part_in_r²SCAN_eV": -2.23}], "in_r²SCAN": {"bader_charge_without_and_with_the_hole_e": [-1.57, -1.35], "species'_gain_of_bader_electrons_with_the_hole": 0.77, "correction_for_the_hole's_images_already_included_eV": -0.12}}, {"line": "C 1s", "atom": "C3", "which_is": "C in C6H14NSi, bonded to H, N and 2 C", "atoms_like_it_with_itself": 2, "bond_lengths_ang": {"H": [1.09], "N": [1.47], "C": [1.53, 1.53]}, "height_over_the_clean_face's_outermost_heavy_atom_ang": 4.4, "doubt": "With a hole in every cell the work function is under 2 eV, so the species probably draws too many electrons. In one such test, putting the holes twice as far apart cut those by 30%, and the line by 0.11 eV. The hole draws much of an electron from the slab, although it lies over 4 Å above the surface. That state may be weak in a spectrum, whose main line would then lie higher.", "binding_energy_eV": {"r²SCAN": 285.85, "RPBE": 285.88, "PBEsol": 285.83}, "shifts": [{"from": "free SiH3(NiPr2)'s C bonded to H, N and 2 C", "eV": {"r²SCAN": -0.37, "RPBE": -0.43, "PBEsol": -0.31}, "initial-state_part_in_r²SCAN_eV": 1.06, "final-state_part_in_r²SCAN_eV": -1.43}], "in_r²SCAN": {"bader_charge_without_and_with_the_hole_e": [0.41, -0.71], "species'_gain_of_bader_electrons_with_the_hole": 0.55, "correction_for_the_hole's_images_already_included_eV": -0.25}}, {"line": "C 1s", "atom": "C4", "which_is": "C in C6H14NSi, bonded to 3 H and C", "atoms_like_it_with_itself": 4, "bond_lengths_ang": {"H": [1.09, 1.09, 1.09], "C": [1.53]}, "height_over_the_clean_face's_outermost_heavy_atom_ang": 4.2, "doubt": "With a hole in every cell the work function is under 2 eV, so the species probably draws too many electrons. In one such test, putting the holes twice as far apart cut those by 30%, and the line by 0.11 eV. The hole draws much of an electron from the slab, although it lies over 4 Å above the surface. That state may be weak in a spectrum, whose main line would then lie higher.", "binding_energy_eV": {"r²SCAN": 284.6, "RPBE": 284.67, "PBEsol": 284.53}, "shifts": [{"from": "free SiH3(NiPr2)'s C bonded to 3 H and C", "eV": {"r²SCAN": -0.57, "RPBE": -0.62, "PBEsol": -0.52}, "initial-state_part_in_r²SCAN_eV": 0.87, "final-state_part_in_r²SCAN_eV": -1.44}], "in_r²SCAN": {"bader_charge_without_and_with_the_hole_e": [0.09, -1.11], "species'_gain_of_bader_electrons_with_the_hole": 0.46, "range_of_the_like_atoms'_initial-state_shifts_from_this_one_eV": [0.0, 0.1], "correction_for_the_hole's_images_already_included_eV": -0.24}}, {"line": "Rh 3d5/2", "atom": "Rh5", "which_is": "surface Rh bonded to H and 9 Rh, and to Si of the species", "atoms_like_it_with_itself": 3, "bond_lengths_ang": {"H": [1.78], "Rh": "2.67 to 2.76", "species Si": [2.28]}, "height_over_the_clean_face's_outermost_heavy_atom_ang": 0.1, "binding_energy_eV": {"r²SCAN": 307.02, "RPBE": 307.0, "PBEsol": 306.96}, "shifts": [{"from": "the substrate's own line", "eV": {"r²SCAN": -0.2, "RPBE": -0.22, "PBEsol": -0.26}, "initial-state_part_in_r²SCAN_eV": -0.45, "final-state_part_in_r²SCAN_eV": 0.25}], "in_r²SCAN": {"bader_charge_without_and_with_the_hole_e": [-0.32, -0.36], "correction_for_the_hole's_images_already_included_eV": 0.0}}, {"line": "Rh 3d5/2", "atom": "Rh6", "which_is": "surface Rh bonded to H and 9 Rh", "atoms_like_it_with_itself": 6, "bond_lengths_ang": {"H": [1.87], "Rh": "2.61 to 2.74"}, "height_over_the_clean_face's_outermost_heavy_atom_ang": 0.0, "binding_energy_eV": {"r²SCAN": 306.83, "RPBE": 306.82, "PBEsol": 306.81}, "shifts": [{"from": "the substrate's own line", "eV": {"r²SCAN": -0.39, "RPBE": -0.4, "PBEsol": -0.4}, "initial-state_part_in_r²SCAN_eV": -0.44, "final-state_part_in_r²SCAN_eV": 0.05}], "in_r²SCAN": {"bader_charge_without_and_with_the_hole_e": [-0.01, -0.13], "correction_for_the_hole's_images_already_included_eV": 0.0}}], "agreement_of_the_functionals": {"shifts_whose_sign_they_agree_on": 6, "shifts_whose_sign_they_disagree_on": 0, "their_mean_span": "0.14 eV, or 21% of the shifts' mean size"}, "clean_face's_top_atoms'_binding_energies_in_r²SCAN_eV": ["Rh bonded to 9 Rh, 0.0 Å deep: 306.79", "Rh bonded to 12 Rh, 2.2 Å deep: 307.41"], "structure": {"about": "In Å, with z along the outward normal. The atoms with lines are numbered, and the rest of the species and the slab's nearest atoms follow.", "cell_ang": [[10.714, 0.0, 0.0], [-5.357, 9.279, 0.0], [0.0, 0.0, 23.0]], "atoms": ["Si1 0.00 0.00 0.00", "N2 0.00 -0.17 1.68", "C3 -0.06 0.95 2.64", "C4 -1.35 1.75 2.46", "Rh5 1.38 -0.80 -1.63", "Rh6 1.37 3.88 -1.69", "C -1.21 -1.92 2.95", "C 0.05 -1.55 2.19", "C 1.33 -1.80 2.99", "C 1.17 1.84 2.52", "H -1.33 -1.31 3.85", "H -2.09 -1.78 2.32", "H -1.18 -2.96 3.26", "H 0.10 -2.20 1.30", "H 1.36 -1.18 3.89", "H 2.21 -1.58 2.38", "H 1.38 -2.85 3.30", "H -0.07 0.50 3.63", "H 1.21 2.31 1.53", "H 2.09 1.25 2.65", "H 1.15 2.63 3.27", "H -2.23 1.10 2.55", "H -1.42 2.54 3.21", "H -1.38 2.22 1.48", "H 2.68 -1.55 -0.67", "H -0.01 3.12 -0.69", "Rh 0.00 1.59 -1.61", "Rh -1.38 -0.80 -1.64", "Rh 2.68 6.15 -1.69", "Rh 2.68 4.64 -3.87", "Rh 4.02 3.86 -1.72", "Rh 0.00 4.63 -3.86", "Rh 2.68 -3.13 -1.69", "Rh 4.05 -0.77 -1.69", "Rh 1.34 2.30 -3.86", "Rh 2.71 1.56 -1.71", "Rh 0.00 6.18 -1.71", "Rh 1.34 -2.32 -3.87", "Rh 2.67 0.00 -3.87", "Rh 0.00 -3.14 -1.71", "Rh 0.00 0.00 -3.84", "Rh -1.37 3.89 -1.69", "H -2.70 -1.56 -0.69", "Rh -2.72 1.56 -1.71"]}, "run_times": ["the ground state of a slab in VASP, in PBEsol and then RPBE and then r²SCAN (89 atoms): 2,017 s on 16 vCPUs (Intel Xeon).", "a core hole of a slab in VASP, in PBEsol and then RPBE and then r²SCAN, 6 runs (89 atoms): 1,546 to 4,882 s each on 16 vCPUs (AMD EPYC, Intel Xeon)."]}